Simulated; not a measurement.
{"formula": "VIr2Pt", "space_group": "Ama2", "property": "electric field gradients and quadrupole couplings", "method": {"name": "r²SCAN", "program": "dft", "known_error": "These runs use's own PAW data, which differ from the ground state's."}, "notes": ["The gradients are for atoms at rest. Vzz is the tensor's principal value of largest size. A coupling is the size of eQVzz/h, for the isotope's tabulated quadrupole moment Q (Stone, IAEA, INDC(NDS)-0833, 2021). A site's number counts its element's sites in the structure's order.", "Spin–orbit coupling is left out, which can move the gradients at and beside Ir and Pt. In our tests it moved some heavy elements' by next to nothing, and Bi's in Bi₂Se₃ by over half.", "We haven't compared a gradient at Pt with measurement, so the known error doesn't cover it."], "caution": "Some of these results are doubtful; see the notes after them.", "values": {"sites": {"V": {"Vzz_1e21_V_per_m2": -1.82, "asymmetry": 0.86, "isotope": "51V", "quadrupole_coupling_size_MHz": 2.29, "highest_NQR_line_MHz": 0.452}, "Ir1": {"Vzz_1e21_V_per_m2": 7.23, "asymmetry": 0.3, "Vzz_axis": "at 79° to its shortest bond (to V)", "isotope": "191Ir", "quadrupole_coupling_size_MHz": 143, "highest_NQR_line_MHz": 72.4}, "Ir2": {"Vzz_1e21_V_per_m2": -7.16, "asymmetry": 0.87, "Vzz_axis": "along a", "isotope": "191Ir", "quadrupole_coupling_size_MHz": 141, "highest_NQR_line_MHz": 79.0}, "Pt": {"Vzz_1e21_V_per_m2": 4.16, "asymmetry": 0.11}}}, "structure": {"cell": {"a": 4.359, "b": 9.467, "c": 5.437}, "sites": [["V", "4b", 0.25, 0.1692, 0], ["Ir", "4b", 0.25, 0.1683, 0.4928], ["Ir", "4b", 0.25, 0.4174, 0.7461], ["Pt", "4b", 0.25, 0.4151, 0.2503]], "relaxed_in": "r²SCAN", "starting_structure": "a calculated one from the Open Quantum Materials Database"}, "ground_state": {"method": "r²SCAN", "program": "dft", "energy_above_hull_meV_per_atom": 44, "magnetic_order": "none"}, "notes_on_the_results": {"notes": ["By Löwdin's projections in the DFT code, Ir1's d orbitals hold 7.92 electrons, and dxy + dx²−y² − (dxz + dyz)/2 − dz² is −0.01, with z along the axis of Vzz; Ir2's d orbitals hold 7.89 electrons, and dxy + dx²−y² − (dxz + dyz)/2 − dz² is +0.03, with z along the axis of Vzz. These counts move charge from anions to cations, so they compare only between sites with like neighbours, and to about 0.03 electron. A positive imbalance makes Vzz more positive, but uneven p orbitals, which aren't counted, often outweigh it.", "The gradient at Pt is what is left of large parts that cancel.", "The gradient at Ir1 and Ir2 is less sure than the known error says.", "At V and Pt, a coarser mesh of k-points may change the gradient by up to a quarter, or by 0.04 × 10²¹ V/m² where it is small.", "Where the asymmetry is near 1, Vzz's sign and axis say little."]}, "run_times": {"this_property": ["r²SCAN single point with electric field gradients (8 atoms, 3,510 k-points): 4.5 min on 4 vCPUs (Intel Xeon).", "r²SCAN single point with electric field gradients on a coarser k-mesh as a check (8 atoms, 1,728 k-points): 57 s on 4 vCPUs (Intel Xeon).", "r²SCAN single point (8 atoms, 864 k-points): 67 s on 4 vCPUs (AMD EPYC).", "Together these used 26 vCPU-minutes."]}}